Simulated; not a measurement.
{"formula": "TlCuHfSe3", "space_group": "Cmcm", "property": "effective masses", "method": {"name": "r²SCAN without spin–orbit coupling or phonons, as the bare bands' conductivity masses, averaged over each edge's carriers at 300 K", "program": "The DFT code and BoltzTraP2 26.3.1"}, "notes": ["A carrier's mass is the harmonic mean over directions.", "The distance to the next band is the least at one k-point, among the states within 0.1 eV of the edge.", "Spin–orbit coupling on its heavy atoms can change the masses markedly.", "Values are capped at 50 mₑ. A heavier mass is only rough, and the interpolation's noise can make it far too light.", "Coordinates of k are in the reciprocal axes of the conventional cell.", "The remaining notes are on the crystal's structure and ground state.", "r²SCAN puts Cu's and Ag's filled d levels too high, so such a compound's gap is typically 0.6 to 1.1 eV too narrow, and can close."], "caution": "Some of these results are doubtful; see the notes after them.", "structure": {"cell": {"a": 3.848, "b": 14.698, "c": 10.142}, "sites": [["Tl", "4c", 0, 0.2516, 0.25], ["Cu", "4c", 0, 0.5375, 0.25], ["Hf", "4a", 0, 0, 0], ["Se", "4c", 0, 0.9355, 0.25], ["Se", "8f", 0, 0.3758, 0.549]], "relaxed_in": "r²SCAN", "starting_structure": "a calculated one from the Materials Project"}, "values": {"electron_mass_mₑ": 0.63, "electron_masses_by_direction_mₑ": {"along a": 0.24, "along c": 2.7, "along b": 4.3}, "electron_density_of_states_mass_mₑ": 1.2, "effective_density_of_conduction_states_at_300_K_per_cm3": 3.3e+19, "conduction_bottom_at": "Γ", "distance_to_the_next_conduction_band_eV": 0.0, "hole_mass_mₑ": 0.54, "hole_masses_by_direction_mₑ": {"along a": 0.24, "along c": 0.73, "along b": "over 50"}, "hole_density_of_states_mass_mₑ": 1.3, "effective_density_of_valence_states_at_300_K_per_cm3": 3.7e+19, "valence_top_at": "zone-boundary point k = (0, 1, 0)", "distance_to_the_next_valence_band_eV": 0.26}, "ground_state": {"method": "r²SCAN", "program": "dft", "energy_above_hull_meV_per_atom": 0, "magnetic_order": "none"}, "notes_on_the_results": {"notes": ["Holes, whose edge lies at the zone-boundary point k = (0, 1, 0): 0.24 mₑ along a, 0.73 along c and 55 along b, with a harmonic mean of 0.54. Their density-of-states mass, with all bands and valleys, is 1.30 mₑ. At the edge's own wavevector, the next band lies 0.33 eV lower. Among the states within 0.1 eV of the edge, that vertical distance falls to about 0.26 eV.", "The gap of these bands, 0.71 eV, is well under HSE06's with spin–orbit coupling, 1.19, so a light band's mass is probably too light."], "on_the_method": {"known_error": "These bands' gap is far from HSE06's, which our tests don't cover, and a light band's mass can then be off by a factor of two or more."}}, "run_times": {"this_property": ["r²SCAN single point with band energies, 6 runs (12 atoms, 96 k-points): from 11 s (bands at 48 k-points) to 34 s (bands at 320 k-points) on 16 vCPUs (AMD EPYC), summing to 2.1 min.", "BoltzTraP2, band interpolation and Boltzmann transport (12 atoms, 5 bands, 681 irreducible k-points): 18 s on 4 vCPUs (Intel Xeon).", "Together these used 35 vCPU-minutes."]}}